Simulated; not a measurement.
{"formula": "K2Sc2ZrTe6", "space_group": "C2/m", "property": "Bader charges", "method": {"name": "r²SCAN+rVV10, with Bader's analysis of the density", "program": "our DFT code", "known_error": "In our tests on over 100 crystals, our DFT code's and VASP's mean charges of an element differed by 0.01 e in the median, and by about 0.3 e at most, in perchlorates, where our DFT code's match a calculation with all the electrons."}, "notes": ["A Bader charge is not an oxidation state: in a salt it's usually smaller, and in an alloy it also counts how the atoms share the space.", "Our own script averages the atoms' charges, and gives any maximum of the density on a bond between two like atoms of a non-metal or metalloid to those atoms.", "The values leave out spin–orbit coupling.", "The remaining notes are on the crystal's structure and ground state.", "Without spin–orbit coupling, a narrow gap in r²SCAN+rVV10 of a compound of Sb, Te, Hg or Tl can be too wide as well as too narrow.", "With spin–orbit coupling a gap in r²SCAN+rVV10 is usually too narrow, so it needn't be nearer the real one than the gap without."], "structure": {"cell": {"a": 7.228, "b": 12.514, "c": 8.622, "beta": 106.34}, "sites": [["K", "4g", 0, 0.1664, 0], ["Sc", "4h", 0, 0.3318, 0.5], ["Zr", "2c", 0, 0, 0.5], ["Te", "4i", 0.2677, 0, 0.2996], ["Te", "8j", 0.2357, 0.1642, 0.702]], "relaxed_in": "r²SCAN+rVV10", "starting_structure": "a calculated one from the Alexandria database"}, "values": {"mean_charges_e": {"K": 0.8, "Sc": 1.7, "Zr": 1.86, "Te": -1.14}, "mean_basin_volumes_Å3": {"K": 22.8, "Sc": 11.8, "Zr": 15.1, "Te": 47.2}}, "ground_state": {"method": "r²SCAN+rVV10", "program": "our DFT code", "energy_above_hull_meV_per_atom": 10, "magnetic_order": "none"}, "run_times": {"this_property": ["Our DFT code, r²SCAN+rVV10 single point with Bader charges (11 atoms, 100 k-points): 10 s on 16 vCPUs (AMD EPYC)."]}}